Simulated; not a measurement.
{"formula": "ZrTe3", "space_group": "P2_1/m", "property": "vacancy", "of": {"defect": "Te vacancy", "site": ["Te", "2e", 0.0706, 0.25, 0.83], "charge": 0}, "method": {"name": "r²SCAN+rVV10 supercell, relaxed in a fixed cell", "program": "dft", "known_error": "In 25 pure metals the vacancy's energy was 0.3 eV from the measured one on average and up to 1.1 eV off; no alloy or metallic compound was checked, and of magnetic compounds only two oxides, whose O vacancies were 0.3 and 0.9 eV too high."}, "notes": ["It is in a supercell of 48 atoms that repeats every 11.1 Å.", "In the compound the chemical potential of Te is at most its element's, and wherever it is lower, the vacancy costs less by as much.", "An element's sites are numbered in the order in which the structure lists them.", "The values leave out spin–orbit coupling."], "values": {"formation_energy_with_its_atom_put_in_its_element_eV": 0.61, "the_same_with_no_atom_moved_eV": 1.24, "element_as": "trigonal Te (space group P3_121)", "change_of_net_moment_muB": 0.0}, "structure": {"cell": {"a": 5.902, "b": 3.944, "c": 10.241, "beta": 97.89}, "sites": [["Zr", "2e", 0.2104, 0.25, 0.3332], ["Te", "2e", 0.0706, 0.25, 0.83], ["Te", "2e", 0.5941, 0.25, 0.8366], ["Te", "2e", 0.7365, 0.25, 0.4466]], "relaxed_in": "r²SCAN+rVV10", "starting_structure": "a measured one from the Crystallography Open Database"}, "ground_state": {"method": "r²SCAN+rVV10", "program": "dft", "energy_above_hull_meV_per_atom": 0, "magnetic_order": "none"}, "notes_on_the_results": {"notes": ["Of the sites that DFT relaxed, the cheapest is Te1.", "Relaxing moves the nearest atoms: 2 Te by between 1.28 Å inwards and 0.04 Å outwards; 2 Zr by 0.10 Å outwards on average.", "A learned potential (PET-OMat) gave DFT its first guesses. It also pushed the atoms around this vacancy to look for other minima, and the lowest that it reached in that way led DFT to the same energy as another starting structure. From the undistorted crystal, DFT reached the same energy. Also relaxed: Te2, at the same energy (its largest move is Te's 1.54 Å). A further site was relaxed only with that potential, which puts Te3 higher, though it can misrank them."]}, "run_times": {"this_property": ["The learned potential PET-OMat, relaxations of a supercell with a vacancy (47 atoms, 3 defect positions): 21 s on 16 vCPUs (Intel Xeon).", "r²SCAN+rVV10 relaxation in a fixed cell, 7 runs (16 k-points): from 55 s (48 atoms, 5 steps) to 2.0 min (47 atoms, 11 steps) on 16 vCPUs (AMD EPYC), summing to 10 min.", "r²SCAN+rVV10 single point, 17 runs: from 21 s (8 atoms, 720 k-points) to 3.1 min (47 atoms, 120 k-points) on 16 vCPUs (AMD EPYC), summing to 22 min.", "r²SCAN+rVV10 single point (8 atoms, 96 k-points): 24 s on 4 vCPUs (AMD EPYC).", "Together these used 8.7 vCPU-hours.", "Its runs, timed or not, include those on the perfect crystal, but not any shared ones behind its element's energy."]}}